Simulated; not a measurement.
{"formula": "C15H9F5N2O", "space_group": "P-1", "property": "orbital make-up of the electronic states", "method": {"name": "r²SCAN+rVV10, with Löwdin's projections of the states", "program": "our DFT code", "known_error": "In our tests on 61 crystals, our DFT code and VASP agreed within 0.05 eV on a centre and 1 point on a share nine times in ten, but another choice of orbitals often changes a share by 10 to 60% of itself, and typically moves a centre by 0.1 eV, or by 0.3 for an early metal's d and 0.7 for a metal's p."}, "notes": ["Our DFT code projects the states on free atoms' orbitals, made orthogonal by Löwdin's method, and our own script averages over energy, so counts and shares are approximate.", "A shell's centre is the mean energy of the middle 80% of its filled states, over all its element's atoms, and its marks are the means around their 10% and 90% points. Its count includes its share of the bonds, so a formally empty shell has one too.", "What a shell has below the lowest energy that is counted, as in the 2s bands of N, O and F, is left out, so its count can be short.", "Energies are from the valence-band top, and states are counted down to −12 eV. A shell may have gaps between its marks, so its centre is a mean and needn't be a level. Weight in a distant band can pull a mark far out, and the centre too.", "The shares of the highest filled and the lowest empty state are means over any states that are degenerate with them. Those within 0.3 eV can differ, since a flatter band nearby can outweigh that state.", "The rest of the states lies in shells that aren't named, such as most elements' outer s, or in no orbital, as between the atoms.", "The remaining notes are on the crystal's structure and ground state.", "In a crystal of molecules, the gap in r²SCAN+rVV10 was typically 35 to 45% narrower than by G₀W₀ in our tests."], "values": {"filled_shells": {"C 2p": {"electrons_per_atom": 2.5, "centre_eV": -5.52, "lower_mark_eV": -9.8, "upper_mark_eV": -1.3}, "H 1s": {"electrons_per_atom": 0.7, "centre_eV": -5.87, "lower_mark_eV": -9.9, "upper_mark_eV": -2.7}, "O 2p": {"electrons_per_atom": 4.1, "centre_eV": -4.76, "lower_mark_eV": -8.2, "upper_mark_eV": -1.3}, "N 2p": {"electrons_per_atom": 3.3, "centre_eV": -3.89, "lower_mark_eV": -8.5, "upper_mark_eV": -0.4}, "F 2p": {"electrons_per_atom": 5.0, "centre_eV": -6.9, "lower_mark_eV": -9.8, "upper_mark_eV": -4.2}}, "shares_within_0.3_eV_of_the_valence_band_top_percent": {"C 2p": 62, "N 2p": 19, "O 2p": 13, "H 1s": 2, "F 2p": 2, "the rest": 2}, "shares_within_0.3_eV_of_the_conduction_band_bottom_percent": {"C 2p": 77, "N 2p": 15, "F 2p": 3, "O 2p": 2, "the rest": 2}, "shares_of_the_highest_filled_state_percent": {"C 2p": 60, "N 2p": 18, "O 2p": 16, "H 1s": 3, "F 2p": 1, "the rest": 2}, "shares_of_the_lowest_empty_state_percent": {"C 2p": 77, "N 2p": 15, "F 2p": 4, "O 2p": 2, "the rest": 2}}, "structure": {"cell": {"a": 6.752, "b": 8.872, "c": 10.58, "alpha": 99.31, "beta": 90.76, "gamma": 97.96}, "sites": [["C", "2i", 0.0104, 0.302, 0.4675], ["C", "2i", 0.0373, 0.5651, 0.1978], ["C", "2i", 0.0649, 0.7334, 0.9292], ["C", "2i", 0.0815, 0.9776, 0.6989], ["C", "2i", 0.1008, 0.0577, 0.369], ["C", "2i", 0.1191, 0.3127, 0.1345], ["C", "2i", 0.1478, 0.479, 0.865], ["C", "2i", 0.1504, 0.1976, 0.4525], ["C", "2i", 0.1704, 0.7306, 0.5993], ["C", "2i", 0.1761, 0.4621, 0.2023], ["C", "2i", 0.2008, 0.6294, 0.9278], ["C", "2i", 0.2174, 0.8712, 0.6834], ["C", "2i", 0.3387, 0.2313, 0.5239], ["C", "2i", 0.3667, 0.4981, 0.2727], ["C", "2i", 0.4614, 0.0393, 0.8236], ["H", "2i", 0.0477, 0.4084, 0.5345], ["H", "2i", 0.1173, 0.0868, 0.7622], ["H", "2i", 0.2056, 0.9746, 0.3582], ["H", "2i", 0.2779, 0.6496, 0.5881], ["H", "2i", 0.3602, 0.0617, 0.902], ["H", "2i", 0.3912, 0.9681, 0.1379], ["H", "2i", 0.4398, 0.1441, 0.5125], ["H", "2i", 0.4582, 0.4052, 0.2686], ["H", "2i", 0.4717, 0.1322, 0.7664], ["O", "2i", 0.3977, 0.8928, 0.7455], ["N", "2i", 0.3907, 0.3613, 0.5996], ["N", "2i", 0.4255, 0.6318, 0.3401], ["F", "2i", 0.0814, 0.7128, 0.2504], ["F", "2i", 0.111, 0.8766, 0.9931], ["F", "2i", 0.2455, 0.2092, 0.1288], ["F", "2i", 0.2709, 0.3752, 0.8716], ["F", "2i", 0.3767, 0.6715, 0.9902]], "relaxed_in": "r²SCAN+rVV10", "starting_structure": "a measured one from the Crystallography Open Database"}, "ground_state": {"method": "r²SCAN+rVV10", "program": "our DFT code", "energy_above_hull_meV_per_atom": 407, "magnetic_order": "none"}, "notes_on_the_results": {"notes": ["The remaining notes are on the crystal's structure and ground state.", "Its volume ends 7% smaller than in the measured structure from which it began. The calculation leaves out thermal and zero-point expansion."]}, "run_times": {"this_property": ["Our DFT code, r²SCAN+rVV10 single point with density of states (64 atoms, 36 k-points, 378-point k-mesh for the density of states): 3.6 min on 16 vCPUs (Intel Xeon)."]}}